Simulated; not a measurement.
{"material": "Cu(001) on Si-ended Mo₅Si₃(110) (W₅Si₃ structure)", "family": "metal films on silicides and a germanide", "design": {"metal": "Cu(001)", "substrate": "Mo5Si3(110):Si"}, "interface": "Cu(001) on Si-ended Mo₅Si₃(110) (W₅Si₃ structure)", "metal_structure": "fcc", "model": "A clean film on a clean face, at 0 K. It is strained to a common cell with at least six of its atoms to a layer, and never to a smaller one or a multiple of that, even where the two lattices match, so it usually meets the face at many different sites. The work of adhesion is the work to part them, or twice the metal's surface energy if that is less. The contact angle follows from it by the Young–Dupré equation.", "method": "r²SCAN+rVV10 with PAW at 450 eV, in the DFT code. The learned potential PET-MAD searched for the face's reconstruction and the film's placing, and DFT relaxed the lowest that it found, with the ceramic's lower half held and the film's outer layers rigid. There is no dipole correction. Each material's crystal and surface energy, and an insulator's band edges, were calculated once beforehand, and aren't among this design's timed runs.", "check_against_measurements": {"summary": "No measurement of wetting was found for these crystals, so the values are unchecked. On insulating oxides and halides, the same method's changes were 0.73 J/m² off, against 0.84 for predicting none.", "properties": {}}, "warnings": ["This face's ending names its highest atoms, or an ionic crystal's highest cation, which needn't make up its whole outer plane."], "caution": "Some of these results are doubtful; see the notes after them.", "work_of_adhesion_J_per_m2": 3.19, "work_to_part_J_per_m2": 3.19, "work_to_part_before_sides_relax_J_per_m2": 3.66, "work_to_part_by_PET_MAD_J_per_m2": 2.66, "given_back_as_sides_relax_J_per_m2": {"film": 0.39, "ceramic": 0.08}, "contact_angle_degrees": 54, "metal_surface_energy_J_per_m2": 2.02, "ceramic_surface_energy_mean_of_both_faces_J_per_m2": 2.82, "first_layer_above_highest_ceramic_atom_angstrom": 1.38, "first_layer_to_nearest_ceramic_atom": {"Cu–Mo": {"least_angstrom": 2.64, "mean_angstrom": 3.0, "film_atoms": 16, "film_atoms_near_the_least": 9, "near_means_within_angstrom": 0.35}, "Cu–Si": {"least_angstrom": 2.28, "mean_angstrom": 2.47, "film_atoms": 16, "film_atoms_near_the_least": 15, "near_means_within_angstrom": 0.35}}, "in_the_top_angstrom_of_a_cell_of_the_bare_face": "3 Si", "area_angstrom2": 99.7, "film_principal_strains": [0.0137, -0.0302], "angle_as_laid_between_film_shortest_in_plane_bond_and_face_shortest_repeat_degrees": 0.0, "k_mesh": [5, 2, 1], "crystals": ["Mo₅Si₃ is indexed in I4/mcm, with a = 9.626 Å, c = 4.884 Å, as DFT relaxed it. It started from the Crystallography Open Database's entry 1537674, which PET-MAD relaxed first."], "structure_relaxed_by_PET_MAD": {"cell_angstrom": [[1.649, 4.597, 0.0], [-18.396, 9.194, 0.0], [0.0, 0.0, 30.673]], "elements": ["Mo", "Mo", "Mo", "Mo", "Mo", "Mo", "Si", "Si", "Si", "Mo", "Mo", "Mo", "Mo", "Mo", "Mo", "Mo", "Mo", "Mo", "Mo", "Mo", "Mo", "Si", "Si", "Si", "Si", "Si", "Si", "Mo", "Mo", "Mo", "Mo", "Mo", "Mo", "Si", "Si", "Si", "Mo", "Mo", "Mo", "Mo", "Mo", "Mo", "Si", "Si", "Si", "Si", "Si", "Si", "Mo", "Mo", "Mo", "Mo", "Mo", "Mo", "Si", "Si", "Si", "Mo", "Mo", "Mo", "Mo", "Mo", "Mo", "Mo", "Mo", "Mo", "Mo", "Mo", "Mo", "Si", "Si", "Si", "Si", "Si", "Si", "Mo", "Mo", "Mo", "Mo", "Mo", "Mo", "Si", "Si", "Si", "Mo", "Mo", "Mo", "Mo", "Mo", "Mo", "Si", "Si", "Si", "Si", "Si", "Si", "Cu", "Cu", "Cu", "Cu", "Cu", "Cu", "Cu", "Cu", "Cu", "Cu", "Cu", "Cu", "Cu", "Cu", "Cu", "Cu", "Cu", "Cu", "Cu", "Cu", "Cu", "Cu", "Cu", "Cu", "Cu", "Cu", "Cu", "Cu", "Cu", "Cu", "Cu", "Cu", "Cu", "Cu", "Cu", "Cu", "Cu", "Cu", "Cu", "Cu", "Cu", "Cu", "Cu", "Cu", "Cu", "Cu", "Cu", "Cu", "Cu", "Cu", "Cu", "Cu", "Cu", "Cu", "Cu", "Cu", "Cu", "Cu", "Cu", "Cu", "Cu", "Cu", "Cu", "Cu"], "positions_angstrom": [[-1.212, 3.029, 5.73], [-6.794, 7.626, 5.73], [-14.026, 7.626, 5.73], [-3.547, 3.866, 5.73], [-9.129, 8.463, 5.73], [-16.36, 8.463, 5.73], [-1.554, 5.746, 5.5], [-8.786, 5.746, 5.5], [-14.368, 10.342, 5.5], [-3.803, 6.553, 6.611], [-11.035, 6.553, 6.611], [-16.617, 11.149, 6.611], [0.694, 4.938, 6.611], [-6.537, 4.938, 6.611], [-12.12, 9.535, 6.611], [-2.796, 2.285, 7.953], [-8.378, 6.882, 7.953], [-13.961, 11.478, 7.953], [-1.962, 4.61, 7.953], [-9.193, 4.61, 7.953], [-14.776, 9.206, 7.953], [-0.226, 2.675, 7.956], [-5.808, 7.272, 7.956], [-13.04, 7.272, 7.956], [-4.532, 4.22, 7.956], [-10.115, 8.817, 7.956], [-17.346, 8.817, 7.956], [0.707, 4.935, 9.276], [-6.524, 4.935, 9.276], [-12.106, 9.532, 9.276], [-3.816, 6.557, 9.277], [-11.048, 6.557, 9.277], [-16.63, 11.154, 9.277], [-1.554, 5.746, 10.231], [-8.786, 5.746, 10.231], [-14.368, 10.343, 10.231], [-3.667, 3.909, 10.335], [-9.249, 8.506, 10.335], [-16.481, 8.506, 10.335], [-1.091, 2.986, 10.335], [-6.673, 7.582, 10.335], [-13.905, 7.582, 10.335], [0.412, 1.149, 11.35], [-5.17, 5.746, 11.35], [-10.753, 10.343, 11.35], [1.237, 3.448, 11.35], [-5.995, 3.448, 11.35], [-11.577, 8.044, 11.35], [-0.266, 5.283, 12.356], [-7.523, 5.292, 12.34], [-13.1, 9.886, 12.399], [-2.826, 6.2, 12.325], [-10.068, 6.204, 12.378], [-15.632, 10.794, 12.389], [-2.367, 3.438, 12.435], [-7.98, 8.046, 12.461], [-15.191, 8.038, 12.498], [-4.624, 4.252, 13.362], [-10.231, 8.856, 13.428], [-17.446, 8.851, 13.431], [-0.109, 2.632, 13.41], [-5.712, 7.236, 13.361], [-12.933, 7.232, 13.442], [-1.966, 4.588, 14.719], [-7.549, 9.183, 14.772], [-14.786, 9.185, 14.846], [-2.789, 2.301, 14.722], [-8.371, 6.898, 14.774], [-13.959, 11.497, 14.848], [0.607, 4.969, 14.778], [-6.621, 4.966, 14.69], [-12.201, 9.562, 14.826], [-3.707, 6.515, 14.689], [-10.943, 6.517, 14.816], [-16.534, 11.117, 14.805], [-0.182, 2.659, 16.126], [-5.716, 7.236, 16.028], [-12.951, 7.238, 16.196], [-4.613, 4.247, 16.057], [-10.15, 8.827, 16.172], [-17.46, 8.855, 16.196], [-2.417, 3.462, 17.087], [-7.884, 8.014, 17.234], [-15.213, 8.048, 17.272], [-2.852, 6.209, 17.036], [-9.944, 6.157, 17.198], [-15.696, 10.814, 17.22], [-0.399, 5.329, 17.131], [-7.456, 5.266, 17.044], [-13.115, 9.888, 17.228], [-17.328, 12.697, 18.181], [-5.995, 3.428, 18.035], [-11.502, 8.011, 18.194], [0.248, 1.209, 18.178], [-5.157, 5.754, 18.037], [-10.675, 10.314, 18.194], [-11.602, 11.942, 19.672], [-10.601, 14.176, 19.821], [-13.217, 13.845, 19.381], [-15.008, 15.755, 19.827], [-17.989, 16.844, 19.228], [-20.482, 17.689, 19.092], [-22.846, 18.569, 19.888], [-25.392, 18.204, 19.362], [-27.316, 20.171, 19.791], [-14.059, 11.496, 19.38], [-15.687, 13.405, 19.726], [-18.262, 14.344, 19.756], [-18.981, 19.744, 19.6], [-21.731, 20.762, 20.004], [-24.582, 20.471, 19.366], [-26.202, 22.366, 19.381], [-10.514, 10.248, 21.547], [-9.688, 12.559, 21.546], [-12.096, 13.414, 21.608], [-14.414, 14.244, 21.628], [-16.828, 15.133, 21.558], [-19.222, 16.006, 21.469], [-21.594, 16.843, 21.507], [-24.193, 17.746, 21.653], [-26.533, 18.575, 21.539], [-11.265, 15.719, 21.608], [-13.585, 16.544, 21.626], [-16.008, 17.399, 21.549], [-18.398, 18.264, 21.489], [-20.78, 19.099, 21.505], [-23.364, 20.064, 21.652], [-25.703, 20.899, 21.544], [-11.284, 11.828, 23.393], [-10.459, 14.127, 23.393], [-12.862, 14.989, 23.393], [-15.264, 15.851, 23.393], [-17.667, 16.713, 23.393], [-20.069, 17.574, 23.393], [-22.472, 18.436, 23.393], [-24.875, 19.298, 23.393], [-27.277, 20.16, 23.393], [-13.686, 12.69, 23.393], [-16.089, 13.552, 23.393], [-18.491, 14.414, 23.393], [-19.245, 19.873, 23.393], [-21.648, 20.735, 23.393], [-24.05, 21.597, 23.393], [-26.453, 22.459, 23.393], [-10.494, 10.248, 25.173], [-9.67, 12.547, 25.173], [-12.073, 13.409, 25.173], [-14.475, 14.27, 25.173], [-16.878, 15.132, 25.173], [-19.28, 15.994, 25.173], [-21.683, 16.856, 25.173], [-24.086, 17.718, 25.173], [-26.488, 18.58, 25.173], [-11.248, 15.707, 25.173], [-13.651, 16.569, 25.173], [-16.053, 17.431, 25.173], [-18.456, 18.293, 25.173], [-20.858, 19.155, 25.173], [-23.261, 20.016, 25.173], [-25.664, 20.878, 25.173]]}, "structure_relaxed_by_DFT": {"cell_angstrom": [[1.649, 4.597, 0.0], [-18.396, 9.194, 0.0], [0.0, 0.0, 30.673]], "elements": ["Mo", "Mo", "Mo", "Mo", "Mo", "Mo", "Si", "Si", "Si", "Mo", "Mo", "Mo", "Mo", "Mo", "Mo", "Mo", "Mo", "Mo", "Mo", "Mo", "Mo", "Si", "Si", "Si", "Si", "Si", "Si", "Mo", "Mo", "Mo", "Mo", "Mo", "Mo", "Si", "Si", "Si", "Mo", "Mo", "Mo", "Mo", "Mo", "Mo", "Si", "Si", "Si", "Si", "Si", "Si", "Mo", "Mo", "Mo", "Mo", "Mo", "Mo", "Si", "Si", "Si", "Mo", "Mo", "Mo", "Mo", "Mo", "Mo", "Mo", "Mo", "Mo", "Mo", "Mo", "Mo", "Si", "Si", "Si", "Si", "Si", "Si", "Mo", "Mo", "Mo", "Mo", "Mo", "Mo", "Si", "Si", "Si", "Mo", "Mo", "Mo", "Mo", "Mo", "Mo", "Si", "Si", "Si", "Si", "Si", "Si", "Cu", "Cu", "Cu", "Cu", "Cu", "Cu", "Cu", "Cu", "Cu", "Cu", "Cu", "Cu", "Cu", "Cu", "Cu", "Cu", "Cu", "Cu", "Cu", "Cu", "Cu", "Cu", "Cu", "Cu", "Cu", "Cu", "Cu", "Cu", "Cu", "Cu", "Cu", "Cu", "Cu", "Cu", "Cu", "Cu", "Cu", "Cu", "Cu", "Cu", "Cu", "Cu", "Cu", "Cu", "Cu", "Cu", "Cu", "Cu", "Cu", "Cu", "Cu", "Cu", "Cu", "Cu", "Cu", "Cu", "Cu", "Cu", "Cu", "Cu", "Cu", "Cu", "Cu", "Cu"], "positions_angstrom": [[-1.212, 3.029, 5.73], [-6.794, 7.626, 5.73], [-14.026, 7.626, 5.73], [-3.547, 3.866, 5.73], [-9.129, 8.463, 5.73], [-16.36, 8.463, 5.73], [-1.554, 5.746, 5.5], [-8.786, 5.746, 5.5], [-14.368, 10.342, 5.5], [-3.803, 6.553, 6.611], [-11.035, 6.553, 6.611], [-16.617, 11.149, 6.611], [0.694, 4.938, 6.611], [-6.537, 4.938, 6.611], [-12.12, 9.535, 6.611], [-2.796, 2.285, 7.953], [-8.378, 6.882, 7.953], [-13.961, 11.478, 7.953], [-1.962, 4.61, 7.953], [-9.193, 4.61, 7.953], [-14.776, 9.206, 7.953], [-0.226, 2.675, 7.956], [-5.808, 7.272, 7.956], [-13.04, 7.272, 7.956], [-4.532, 4.22, 7.956], [-10.115, 8.817, 7.956], [-17.346, 8.817, 7.956], [0.707, 4.935, 9.276], [-6.524, 4.935, 9.276], [-12.106, 9.532, 9.276], [-3.816, 6.557, 9.277], [-11.048, 6.557, 9.277], [-16.63, 11.154, 9.277], [-1.554, 5.746, 10.231], [-8.786, 5.746, 10.231], [-14.368, 10.343, 10.231], [-3.667, 3.909, 10.335], [-9.249, 8.506, 10.335], [-16.481, 8.506, 10.335], [-1.091, 2.986, 10.335], [-6.673, 7.582, 10.335], [-13.905, 7.582, 10.335], [0.412, 1.149, 11.35], [-5.17, 5.746, 11.35], [-10.753, 10.343, 11.35], [1.237, 3.448, 11.35], [-5.995, 3.448, 11.35], [-11.577, 8.044, 11.35], [-0.256, 5.28, 12.34], [-7.516, 5.29, 12.325], [-13.083, 9.881, 12.376], [-2.834, 6.204, 12.309], [-10.084, 6.211, 12.364], [-15.651, 10.802, 12.367], [-2.365, 3.443, 12.446], [-7.98, 8.051, 12.475], [-15.191, 8.044, 12.507], [-4.633, 4.256, 13.345], [-10.238, 8.861, 13.414], [-17.458, 8.856, 13.421], [-0.103, 2.63, 13.396], [-5.71, 7.236, 13.351], [-12.927, 7.231, 13.428], [-1.976, 4.589, 14.702], [-7.544, 9.178, 14.763], [-14.795, 9.186, 14.819], [-2.794, 2.308, 14.701], [-8.361, 6.902, 14.762], [-13.964, 11.504, 14.819], [0.581, 4.979, 14.757], [-6.633, 4.972, 14.663], [-12.223, 9.572, 14.803], [-3.698, 6.513, 14.657], [-10.921, 6.51, 14.798], [-16.523, 11.114, 14.788], [-0.19, 2.66, 16.093], [-5.714, 7.236, 15.999], [-12.951, 7.237, 16.149], [-4.617, 4.249, 16.018], [-10.149, 8.828, 16.133], [-17.473, 8.862, 16.168], [-2.429, 3.464, 17.049], [-7.888, 8.016, 17.193], [-15.22, 8.052, 17.225], [-2.842, 6.207, 16.984], [-9.923, 6.151, 17.188], [-15.695, 10.817, 17.194], [-0.417, 5.338, 17.114], [-7.45, 5.266, 17.005], [-13.124, 9.895, 17.195], [-17.342, 12.698, 18.152], [-5.98, 3.424, 18.004], [-11.508, 8.014, 18.146], [0.234, 1.22, 18.153], [-5.141, 5.749, 18.006], [-10.681, 10.318, 18.147], [-11.57, 11.93, 19.646], [-10.61, 14.18, 19.758], [-13.197, 13.837, 19.324], [-14.981, 15.749, 19.763], [-18.024, 16.846, 19.189], [-20.457, 17.69, 19.123], [-22.827, 18.563, 19.841], [-25.388, 18.204, 19.305], [-27.32, 20.176, 19.735], [-14.037, 11.494, 19.325], [-15.672, 13.403, 19.652], [-18.264, 14.335, 19.716], [-18.979, 19.754, 19.551], [-21.71, 20.756, 19.957], [-24.578, 20.468, 19.304], [-26.193, 22.366, 19.31], [-10.513, 10.245, 21.474], [-9.684, 12.56, 21.475], [-12.098, 13.411, 21.539], [-14.41, 14.241, 21.552], [-16.82, 15.132, 21.482], [-19.224, 15.99, 21.412], [-21.581, 16.842, 21.446], [-24.198, 17.744, 21.574], [-26.528, 18.581, 21.465], [-11.269, 15.718, 21.539], [-13.58, 16.55, 21.552], [-16.004, 17.396, 21.481], [-18.408, 18.246, 21.416], [-20.77, 19.094, 21.444], [-23.365, 20.067, 21.574], [-25.694, 20.906, 21.465], [-11.28, 11.827, 23.307], [-10.455, 14.125, 23.307], [-12.858, 14.987, 23.307], [-15.26, 15.849, 23.307], [-17.663, 16.711, 23.307], [-20.066, 17.573, 23.307], [-22.468, 18.434, 23.307], [-24.871, 19.296, 23.307], [-27.273, 20.158, 23.307], [-13.682, 12.688, 23.307], [-16.085, 13.55, 23.307], [-18.488, 14.412, 23.307], [-19.241, 19.871, 23.307], [-21.644, 20.733, 23.307], [-24.046, 21.595, 23.307], [-26.449, 22.457, 23.307], [-10.491, 10.246, 25.087], [-9.666, 12.545, 25.087], [-12.069, 13.407, 25.087], [-14.471, 14.269, 25.087], [-16.874, 15.13, 25.087], [-19.276, 15.992, 25.087], [-21.679, 16.854, 25.087], [-24.082, 17.716, 25.087], [-26.484, 18.578, 25.087], [-11.244, 15.705, 25.087], [-13.647, 16.567, 25.087], [-16.049, 17.429, 25.087], [-18.452, 18.291, 25.087], [-20.855, 19.153, 25.087], [-23.257, 20.015, 25.087], [-25.66, 20.876, 25.087]]}, "notes_on_the_results": {"warnings": ["The first layer's atoms have moved sideways against one another by 0.6 Å in rms, so that layer has turned or rearranged under the rest of the film, and the results are for that structure. In PET-MAD this placing takes 2.66 J/m² to part, against a median of 2.66 for all 16.", "Relaxed from where they part, the two sides would give 3.29 J/m². The work to part is less, since a side lies lower when it's relaxed as it was first made."]}, "run_times": ["search of a film's placings with PET-MAD (160 atoms): 133 s on 16 vCPUs (AMD EPYC).", "r²SCAN+rVV10 relaxation of a slab, 5 runs (64 to 160 atoms): 105 to 2,522 s each on 16 vCPUs (AMD EPYC, Intel Xeon)."]}